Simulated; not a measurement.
{"formula": "LaZnAsN", "space_group": "R3m", "property": "plasma frequency and Fermi velocity", "method": {"name": "r²SCAN", "program": "The DFT code and BoltzTraP2 26.3.1", "known_error": "In our tests on 28 metals, its plasma frequencies missed the measured ones by 13% in the median and were mostly too high, most of all in the magnets Fe and FeSn, at 1.7 and 2.6 times the measured."}, "notes": ["BoltzTraP2 interpolated the bands from 266 irreducible k-points. The sums over the Fermi surface are at 300 K, without spin–orbit coupling. The plasma frequency is Drude's, unscreened. All electrons are taken to have one mean free path λ, which isn't calculated. Correlations that make electrons heavier are left out."], "structure": {"cell": {"a": 3.982, "c": 18.141}, "sites": [["La", "3a", 0, 0, 0], ["Zn", "3a", 0, 0, 0.1945], ["As", "3a", 0, 0, 0.8026], ["N", "3a", 0, 0, 0.2999]], "relaxed_in": "r²SCAN", "starting_structure": "a calculated one from the Alexandria database"}, "values": {"plasma_frequency_eV": 3.26, "rms_fermi_velocity_1e5_m_per_s": 3.26, "resistivity_times_mean_free_path_1e-16_ohm_m2": 17.2, "lowest_plasma_frequency_eV": 2.59, "highest_plasma_frequency_eV": 3.55, "resistivity_times_mean_free_path_along_best_axis_1e-16_ohm_m2": 15.7, "resistivity_times_mean_free_path_along_worst_axis_1e-16_ohm_m2": 21.5}, "ground_state": {"method": "r²SCAN", "program": "dft", "energy_above_hull_meV_per_atom": 81, "magnetic_order": "none"}, "notes_on_the_results": {"notes": ["The plasma frequency is 3.55 eV in the ab plane and 2.59 along c, with a root mean square of 3.26. On their own k-mesh, these sums have 0.79 states per eV and atom at the Fermi level.", "The resistivity times λ is 15.7 × 10⁻¹⁶ Ω m² in the ab plane and 21.5 along c, with a harmonic mean of 17.2."]}, "run_times": {"this_property": ["r²SCAN single point with band energies, 3 runs (4 atoms, 675 k-points): from 18 s (bands at 98 k-points) to 24 s (bands at 266 k-points) on 4 vCPUs (AMD EPYC), summing to 64 s.", "BoltzTraP2, band interpolation and Boltzmann transport, 2 runs (4 atoms, 3 bands): 6 s (266 irreducible k-points) and 7 s (98 irreducible k-points) on 4 vCPUs (Intel Xeon).", "Together these used 5.1 vCPU-minutes."]}}